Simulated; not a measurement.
{"formula": "PdAg14Au", "space_group": "Amm2", "property": "relaxed structure and formation energy", "method": {"name": "r²SCAN", "program": "dft", "known_error": "On alloys and other crystals with few anions or none in our tests, it missed measured formation enthalpies by 0.05 eV per atom and volumes by 1.5% on average. Its competing phases and elements may have used any of our builds. Put on one zero, their energies agreed within 0.13 meV per atom in nine of ten, but about one magnetic run in fifty ended in another state."}, "notes": ["A learned potential took the relaxation's first steps, and DFT finished it. No distortion of lower symmetry was looked for, except any that an order of spins or orbitals brings, so the crystal may be unstable against one.", "The values with spin–orbit coupling rest on a further run, with no atom moved. All the others leave it out.", "The hull is built from a list of measured and predicted phases of these elements, in the same method. Most of those were relaxed by a learned potential and then loosely by DFT, which in a few left the potential's cell as it was.", "In our tests the cohesive energies of 22 transition metals missed by 0.4 eV per atom on average, and a compound carries its elements' errors in proportion.", "The states at the Fermi level are averaged over about 0.1 eV.", "A label such as Ag1 counts that element's sites, in the structure's order.", "The formation energy is relative to fcc Pd (ferromagnetic in r²SCAN, unlike the real metal; the moments lower that metal by about 10 meV per Pd atom), fcc Ag and fcc Au.", "Our list of phases has no other structure of this formula, so none was compared."], "structure": {"cell": {"a": 9.463, "b": 5.791, "c": 10.004}, "sites": [["Pd", "2a", 0, 0, 0], ["Ag", "2b", 0.5, 0, 0.1658], ["Ag", "2b", 0.5, 0, 0.6656], ["Ag", "4c", 0.2494, 0, 0.8338], ["Ag", "4c", 0.2504, 0, 0.3329], ["Ag", "4d", 0, 0.2501, 0.2505], ["Ag", "4e", 0.5, 0.2499, 0.4159], ["Ag", "8f", 0.2483, 0.2485, 0.0828], ["Au", "2a", 0, 0, 0.4999]], "relaxed_in": "r²SCAN", "before_relaxation": {"source": "a calculated one from the Alexandria database", "space_group": "Amm2", "cell": {"a": 9.587, "b": 5.821, "c": 10.191}, "sites": [["Pd", "2a", 0, 0, 0], ["Ag", "2b", 0.5, 0, 0.169], ["Ag", "2b", 0.5, 0, 0.6688], ["Ag", "4c", 0.2497, 0, 0.8353], ["Ag", "4c", 0.2508, 0, 0.3344], ["Ag", "4d", 0, 0.25, 0.2506], ["Ag", "4e", 0.5, 0.25, 0.4191], ["Ag", "8f", 0.2484, 0.2485, 0.0843], ["Au", "2a", 0, 0, 0.5]]}}, "values": {"formation_energy_eV_per_atom": -0.03, "energy_above_hull_meV_per_atom": 6, "cohesive_energy_eV_per_atom": 3.01, "band_gap_eV": 0.0, "states_at_fermi_level_per_eV_per_atom": 0.3, "unenhanced_sommerfeld_coefficient_mJ_per_K2_per_mol_of_atoms": 0.71, "density_g_per_cm3": 10.99, "volume_Å3_per_atom": 17.13, "magnetic_order": "none", "formation_energy_with_spin_orbit_eV_per_atom": -0.03, "band_gap_with_spin_orbit_eV": 0.0, "states_at_fermi_level_with_spin_orbit_per_eV_per_atom": 0.3, "dimensions_of_bonding": 3, "is_polar": true, "nearest_neighbours_Å": {"Ag–Ag": 2.88, "Ag–Au": 2.88, "Pd–Ag": 2.88}, "neighbours": {"Pd": "10 Ag (4 at 2.88 and 6 at 2.89 Å) and 2 Au at 2.90 Å [anticuboctahedron]", "Ag1, Ag2 and Ag6": "12 Ag at 2.89 to 2.91 Å [anticuboctahedron]", "Ag3": "11 Ag at 2.88 to 2.91 Å and 1 Pd at 2.89 Å [cuboctahedron]", "Ag4": "11 Ag (7 at 2.89 and 4 at 2.90 Å) and 1 Au at 2.90 Å [cuboctahedron]", "Ag5": "2 Au at 2.88 and 2.89 Å, 2 Pd at 2.89 Å and 8 Ag (5 at 2.89 and 3 at 2.90 Å) [anticuboctahedron]", "Ag7": "10 Ag at 2.88 to 2.91 Å, 1 Pd at 2.88 Å and 1 Au at 2.89 Å [cuboctahedron]", "Au": "10 Ag (2 at 2.88, 6 at 2.89 and 2 at 2.90 Å) and 2 Pd at 2.90 Å [anticuboctahedron]"}, "lowest_mixture_of_other_formulas": [{"formula": "Ag8Au", "space_group": "I4/mmm", "share_of_atoms": 0.562, "formation_energy_eV_per_atom": -0.03, "structure_is_from": "Alexandria"}, {"formula": "PdAg7", "space_group": "Fm-3m", "share_of_atoms": 0.25, "formation_energy_eV_per_atom": -0.039, "structure_is_from": "Alexandria"}, {"formula": "PdAg5", "space_group": "Cmmm", "share_of_atoms": 0.188, "formation_energy_eV_per_atom": -0.052, "structure_is_from": "Alexandria"}], "energy_above_that_mixture_meV_per_atom": 6}, "notes_on_the_results": {"notes": ["The relaxed crystal is itself among the listed phases, one from Alexandria.", "No lower state came from starting with parallel spins."]}, "run_times": {"relaxation_and_ground_state": ["The learned potential PET-MAD, first guess at the structure, which DFT may not use (16 atoms): 18 s on 4 vCPUs (AMD EPYC).", "r²SCAN single point, 2 runs (16 atoms): 31 s (120 k-points, light settings) and 57 s (32 k-points, spin-polarised) on 4 vCPUs (Intel Xeon).", "r²SCAN single point, 3 runs (16 atoms): from 13 s (120 k-points, spin-polarised, light settings) to 43 s (768 k-points) on 16 vCPUs, summing to 94 s.", "r²SCAN relaxation, 2 runs (16 atoms, 4 steps): 16 s (128 k-points) and 54 s (768 k-points) on 16 vCPUs (AMD EPYC).", "r²SCAN single point with band energies (16 atoms, 180 k-points, bands at 154 k-points): 26 s on 16 vCPUs (AMD EPYC).", "r²SCAN single point with density of states (16 atoms, 75 k-points, 600-point k-mesh for the density of states): 39 s on 16 vCPUs (Intel Xeon).", "r²SCAN+SOC single point with density of states (16 atoms, 75 k-points, 600-point k-mesh for the density of states): 1.9 min on 16 vCPUs (AMD EPYC).", "Together these used 99 vCPU-minutes."]}}